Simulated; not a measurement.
{"formula": "RbAg2VO4", "space_group": "I-42m", "property": "band gap", "method": {"name": "HSE06, without phonons or spin–orbit coupling, but for the values that name the coupling", "program": "dft", "known_error": "In our tests on 25 oxides of early transition metals to which it gave 2 to 4 eV, HSE06 missed the measured gap, mostly an edge of absorption, by 0.4 eV on average, and was usually too wide."}, "notes": ["Coordinates of k are in the reciprocal axes of the conventional cell."], "structure": {"cell": {"a": 5.852, "c": 7.388}, "sites": [["Rb", "2a", 0, 0, 0], ["Ag", "4d", 0, 0.5, 0.25], ["V", "2b", 0, 0, 0.5], ["O", "8i", 0.1699, 0.1699, 0.3645]], "relaxed_in": "r²SCAN", "starting_structure": "a calculated one from the Alexandria database"}, "values": {"band_gap_eV": 2.78, "gap_type": "indirect", "valence_top_at": "zone-boundary point k = (0, 0, 1)", "conduction_bottom_at": "Γ", "least_direct_gap_eV": 2.91, "least_direct_gap_at": "zone-boundary point k = (0, 0, 1)", "band_gap_with_spin_orbit_eV": 2.76}, "ground_state": {"method": "r²SCAN", "program": "dft", "energy_above_hull_meV_per_atom": 17, "band_gap_eV": 1.74, "magnetic_order": "none"}, "notes_on_the_results": {"notes": ["The gap with spin–orbit coupling is HSE06's, less the 0.02 eV that the coupling takes from the gap in r²SCAN on this structure."]}, "run_times": {"this_property": ["HSE06 single point with band energies (8 atoms, 75 k-points, bands at 2 k-points): 8 s on 16 vCPUs (AMD EPYC).", "r²SCAN+SOC single point with band energies (8 atoms, 75 k-points, with a search for the band edges over many further k-points): 7 s on 16 vCPUs (AMD EPYC).", "Together these used 4.0 vCPU-minutes.", "Of these, the runs added for a study of the band edges with spin–orbit coupling (methods run: r²SCAN+SOC) used 1.9 vCPU-minutes.", "A calculation may also rest on runs that weren't added for it."]}}